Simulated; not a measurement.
{"what": "The least recoil energy that knocks S off a surface, as in sputtering and in the ion step of plasma atomic layer etching", "surface": "GaAs(100)-(2×2), ending in As–S pairs", "kick": "It's given to the S atom, along the outward normal.", "series": "Other records change the material, its ending, the modifier, its coverage, the kicked atoms or the angle.", "method": "Born–Oppenheimer molecular dynamics in plane-wave PAW DFT, with r²SCAN in VASP, a cutoff of 400 eV and no dipole correction. It has a shifted 2×2 mesh, Gaussian smearing of 0.08 eV, whose free energy it follows, and the PAW files As, Ga_d, H and S.", "search": "The kicked atoms are given one common velocity, and the rest start still, at 0 K. Velocity Verlet moves them on VASP's forces, with no thermostat and a time step that keeps each move under about 0.1 Å. As bonds stretch, the electrons are solved again from spin-polarised starts, and a lower state is taken. A trial near the threshold then goes back to about where that state became the lower. The energy that it still gains is added to the outward motion of the kicked atoms and their ligands. A trial ends once the leading atom has turned back, or has come clear, with whatever it carries, by 2.5 Å more than the covalent radii's sum and at least 4 Å, or by 0.8 Å less once it's over the whole slab and pulled by under 0.2 eV/Å. One that does neither in 1.6 ps or 700 steps, or that nears the slab's next image, counts as not leaving. One that is clear counts as leaving if it has energy to spare. That is its kinetic energy along the normal, less the binding that remains and the numerical drift of the total energy, of which a hot molecule, or one with atoms that weren't kicked, is charged only its rise's share. The binding comes from the slab and the fragment calculated apart, each neutral and as it stands. Kicks are tried until one that takes it off and one that doesn't lie within 6%. That assumes that a stronger kick never does less, which can fail where the atom runs into others or can take them with it. Where that seemed likely, a weaker kick was tried too.", "limits": "This is one site and one direction, and counts only the first flight. What leaves is taken to be neutral, and the electrons stay in their lowest state that was found. Their total spin is free to change, which a real flight may be too quick for, and would then cost more. There are no vibrations, which would spread the threshold, and no spin–orbit coupling, which would lower it for a heavy open-shell atom. It isn't the ion energy at which sputtering begins, since an ion passes on only part of its energy, and that has to be turned outwards.", "check_against_measurements": "Three thresholds in r²SCAN were checked against electron-beam damage. A threshold's largest part is the energy to free an atom, which was checked by 24 elements' cohesive energies, without zero-point or spin–orbit terms. In r²SCAN those are a mean of 0.36 eV (6%) off, and the differences between elements 0.51 eV (25%), of which 94% have the right sign. The three thresholds meet the marks that were set beforehand, and those differences miss theirs, of 20%. Neither check has a surface of this sort, so it's unchecked.", "slab": "Ga₃₂As₃₆H₄S₄, over 128 Å². The slab was cut from the bulk crystal, with 9 atomic layers and a back of As dimers with one H each, which fills its bands. The lowest 4 layers and their H are held. Its lattice is r²SCAN+rVV10's, from our DFT code. Its free atoms were relaxed in r²SCAN in VASP, to a largest force of 0.04 eV/Å.", "threshold_in_r²SCAN": {"eV": 7.07, "between_eV": [6.872, 7.263], "found": "as the middle of those two kicks, to within 2.8%", "the_S_leaves_just_above_it_as": "S", "ratio_to_the_frozen_removal_energy": 1.2}, "the_kicked_atoms": {"about": "In r²SCAN, before the kick. Bonds are judged by distance, up to 1.25 times the covalent radii's sum, but none is counted between a compound's cations, and only one for an H on a non-metal. Bader's charges scatter by about 0.1 e between like atoms.", "kicked_mass_Da": 32.1, "depth_of_the_S_under_the_highest_atom_Å": 0.35, "bonds_to_the_rest_Å": {"S–Ga": [2.44, 2.44], "S–As": [2.36]}, "Bader_charges_e": {"the_kicked_S": -0.76, "mean_of_the_atoms_that_hold_it": {"As": -0.1, "Ga": 0.77}}, "the_slab's_gap_on_these_k_points_eV": 1.44}, "frozen_removal_energy": {"about": "The energy to take the kicked atoms far away with every atom frozen, theirs and the slab's, as single points on the r²SCAN structure. The slab and the free atoms are each neutral, and each the lowest that a few starting spins led to. The other methods start from r²SCAN's electronic states, and only rVV10 has long-range dispersion. Nothing relaxes, so it's more than a desorption energy.", "eV": {"r²SCAN": 5.91, "r²SCAN+rVV10": 6.07, "PBEsol": 6.23, "RPBE": 5.28, "HSE06": 5.91}, "the_methods": "agree that it costs energy", "spread_eV": 0.95, "spread_%_of_r²SCAN's": 16.0, "moments_in_r²SCAN_μB": {"free S": 2, "the slab that is left": 0.0}}, "trials_in_r²SCAN": [{"kick_eV": 6.872, "outcome": "the S turned back", "after_fs": 255, "steps_calculated": 93, "highest_rise_Å": 3.61, "gained_by_changes_of_spin_state_eV": 0.3, "drift_of_the_total_energy_%_of_the_kick": 0.2}, {"kick_eV": 7.263, "outcome": "S leaves", "after_fs": 154, "steps_calculated": 62, "highest_rise_Å": 4.69, "kinetic_energy_along_the_normal_eV": 0.47, "binding_that_remains_eV": 0.11, "spare_eV": 0.38, "gained_by_changes_of_spin_state_eV": 0.05, "drift_of_the_total_energy_%_of_the_kick": -0.3}, {"kick_eV": 7.677, "outcome": "S leaves", "after_fs": 115, "steps_calculated": 56, "highest_rise_Å": 4.43, "kinetic_energy_along_the_normal_eV": 1.14, "binding_that_remains_eV": 0.1, "spare_eV": 1.05, "gained_by_changes_of_spin_state_eV": 0.04, "drift_of_the_total_energy_%_of_the_kick": -0.1}, {"kick_eV": 8.577, "outcome": "S leaves", "after_fs": 86, "steps_calculated": 51, "highest_rise_Å": 4.12, "kinetic_energy_along_the_normal_eV": 2.25, "binding_that_remains_eV": 0.11, "spare_eV": 2.15, "gained_by_changes_of_spin_state_eV": 0.07, "drift_of_the_total_energy_%_of_the_kick": 0.0}], "the_slowest_flight_that_left": {"about": "In r²SCAN, after the kick of 7.263 eV. The rise, the kinetic energy and the pull are along the normal, for the centre of mass of the kicked atoms with any ligands that hung on them, less any that have broken away. Their moment is that within the PAW spheres, which hold only part of it.", "columns": ["fs", "rise_Å", "kinetic_energy_eV", "the_cell's_potential_energy_eV", "pull_back_eV_per_Å", "moment_μB"], "rows": [[8.2, 0.53, 6.67, 0.59, 2.09, 0.0], [17.11, 1.07, 5.25, 1.99, 3.09, 0.0], [25.59, 1.51, 3.83, 3.34, 3.26, 0.0], [37.97, 2.03, 2.25, 4.7, 2.45, 0.06], [53.56, 2.54, 1.44, 5.32, 0.87, 0.87], [71.24, 3.02, 1.08, 5.53, 0.64, 0.96], [93.7, 3.55, 0.79, 5.59, 0.46, 1.02], [117.76, 4.04, 0.61, 5.62, 0.3, 1.06], [142.9, 4.5, 0.51, 5.63, 0.2, 1.08]], "hardest_pull_eV_per_Å": 3.26, "at_a_rise_of_Å": 1.42, "as_S_comes_clear": {"angle_from_the_normal_deg": 46, "kinetic_energy_of_its_sideways_motion_eV": 0.51, "kinetic_energy_of_the_slab_eV": 0.64, "largest_move_of_an_atom_of_the_slab_Å": 0.47}}, "least_energy_of_a_particle_that_could_give_the_kick": {"about": "By the kinematics of one elastic head-on collision, from the r²SCAN threshold. They hold only for one direct hit from behind the atom, as by an electron that has crossed a thin foil, and aren't thresholds for a plasma's ions.", "an_ion_eV": {"He": 17.9, "Ne": 7.45, "Ar": 7.15, "Kr": 8.83, "Xe": 11.2}, "an_electron_keV": 94.5}, "tests_of_the_method": {"The frozen removal energy in r²SCAN on a Γ-centred 3×3 mesh": {"eV": 5.91, "difference_eV": -0.01, "difference_%": -0.1}}, "structure": {"about": "In Å, with atoms counted from 0.", "cell": [[11.295, 0.0, 0.0], [0.0, 11.295, 0.0], [0.0, 0.0, 26.6]], "symbols": ["As", "As", "As", "As", "As", "As", "As", "As", "Ga", "Ga", "Ga", "Ga", "Ga", "Ga", "Ga", "Ga", "As", "As", "As", "As", "As", "As", "As", "As", "Ga", "Ga", "Ga", "Ga", "Ga", "Ga", "Ga", "Ga", "As", "As", "As", "As", "As", "As", "As", "As", "Ga", "Ga", "Ga", "Ga", "Ga", "Ga", "Ga", "Ga", "As", "As", "As", "As", "As", "As", "As", "As", "Ga", "Ga", "Ga", "Ga", "Ga", "Ga", "Ga", "Ga", "S", "As", "S", "As", "S", "As", "S", "As", "H", "H", "H", "H"], "positions": [[10.476, 4.823, 3.442], [0.935, 6.565, 3.046], [9.291, 9.296, 3.442], [1.889, 1.906, 3.046], [3.643, 3.648, 3.442], [7.536, 7.554, 3.046], [4.828, 10.471, 3.442], [6.583, 0.917, 3.046], [8.467, 5.849, 4.57], [0.004, 8.27, 4.57], [8.271, 11.29, 4.589], [0.201, 2.829, 4.589], [2.623, 5.642, 4.589], [5.848, 8.477, 4.589], [2.82, 0.202, 4.57], [5.652, 2.622, 4.57], [1.412, 4.236, 6.159], [4.236, 7.06, 5.9], [1.412, 9.883, 5.86], [4.236, 1.412, 6.121], [7.06, 4.236, 5.86], [9.883, 7.06, 6.121], [7.06, 9.883, 6.159], [9.883, 1.412, 5.9], [0.0, 5.648, 7.432], [2.824, 8.471, 7.432], [0.0, 0.0, 7.432], [2.824, 2.824, 7.432], [5.648, 5.648, 7.432], [8.471, 8.471, 7.432], [5.648, 0.0, 7.432], [8.471, 2.824, 7.432], [4.296, 4.182, 8.845], [7.102, 7.01, 8.845], [4.176, 9.937, 8.846], [7.017, 1.462, 8.845], [9.823, 4.29, 8.846], [1.37, 7.11, 8.845], [9.943, 9.829, 8.846], [1.454, 1.362, 8.845], [2.843, 5.649, 10.098], [5.629, 8.471, 10.098], [2.812, 11.287, 10.42], [5.659, 2.832, 10.42], [8.46, 5.639, 10.42], [0.011, 8.48, 10.42], [8.491, 0.001, 10.098], [11.276, 2.823, 10.098], [7.059, 4.236, 11.936], [9.883, 7.059, 11.907], [7.06, 9.883, 11.408], [9.883, 1.412, 11.44], [1.412, 4.236, 11.408], [4.236, 7.06, 11.44], [1.412, 9.883, 11.936], [4.236, 1.412, 11.907], [5.539, 5.876, 13.082], [8.247, 8.585, 13.062], [5.872, 11.181, 13.062], [8.58, 2.596, 13.082], [0.225, 5.533, 13.062], [2.932, 8.243, 13.082], [11.186, 0.228, 13.082], [2.599, 2.938, 13.062], [10.434, 3.693, 14.235], [2.03, 6.425, 14.586], [9.333, 10.426, 14.236], [0.794, 2.047, 14.587], [3.685, 4.778, 14.235], [6.442, 7.694, 14.586], [4.786, 9.341, 14.235], [7.678, 0.777, 14.586], [10.191, 4.472, 2.0], [9.575, 9.648, 2.0], [3.928, 4.0, 2.0], [4.544, 10.119, 2.0]], "held_atoms": [0, 1, 2, 3, 4, 5, 6, 7, 8, 9, 10, 11, 12, 13, 14, 15, 16, 17, 18, 19, 20, 21, 22, 23, 24, 25, 26, 27, 28, 29, 30, 31, 72, 73, 74, 75], "kicked_atoms": [64], "direction_of_the_kick": [0, 0, 1], "moves_of_over_0.2_Å_by_the_end_of_the_trial_at_7.263_eV": {"Ga 59": [-0.37, -0.26, -0.05], "Ga 60": [0.27, 0.38, -0.06], "Ga 62": [0.12, 0.21, 0.38], "Ga 63": [-0.22, -0.13, 0.38], "S 64": [1.3, -1.33, 4.69], "As 65": [0.11, 0.07, 0.17], "As 67": [0.05, -0.06, 0.41], "As 71": [-0.06, -0.1, 0.17]}}, "run_times": ["r²SCAN relaxation in VASP (76 atoms): 960 s on 32 vCPUs (AMD EPYC).", "single point in VASP (r²SCAN), 7 runs (75 to 76 atoms): 234 to 3,698 s each on 32 vCPUs (AMD EPYC, Intel Xeon).", "single points of a free atom or molecule in VASP, in several spin states (r²SCAN) (1 atoms): 117 s on 16 vCPUs (AMD EPYC).", "a leg of a r²SCAN trajectory in VASP, 17 runs (76 atoms): 1,403 to 7,292 s each on 32 vCPUs (AMD EPYC, Intel Xeon).", "single points in VASP (r²SCAN, r²SCAN+rVV10, PBEsol, RPBE), 2 runs (75 to 76 atoms): 388 to 1,395 s each on 32 vCPUs (Intel Xeon).", "single points of a free atom or molecule in VASP, in several spin states (r²SCAN, r²SCAN+rVV10, PBEsol, RPBE) (1 atoms): 101 s on 16 vCPUs (AMD EPYC).", "r²SCAN single point in VASP, with Bader's charges by critic2 (76 atoms): 208 s on 32 vCPUs (AMD EPYC).", "single points in VASP (r²SCAN, HSE06), 2 runs (75 to 76 atoms): 4,213 to 6,435 s each on 32 vCPUs (AMD EPYC).", "single points of a free atom or molecule in VASP, in several spin states (r²SCAN, HSE06) (1 atoms): 87 s on 16 vCPUs (AMD EPYC)."]}